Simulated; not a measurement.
{"step": "ZrCpCl3* → Zr(cyclo[CCHCHCHCH])Cl3* + H*", "abbreviations": {"Cp": "cyclopentadienyl, C5H5"}, "face": "ZrSi₂(021)", "about": "Part of a network of reactions for the thermal atomic layer deposition of ZrSi2 on itself. The slab was cut from the crystal at rev-vdW-DF2's lattice (a = 3.698, b = 14.789, c = 3.674 Å), and is 8.9 Å thick, with its lowest 56% of atoms held and Si outermost. In rev-vdW-DF2 it had the lowest surface energy, by only 2.8%, of 36 endings of 9 low-index faces that aren't polar, each in its smallest cell, at chemical potentials midway between those of the film's equilibria with its two neighbouring solids. In rev-vdW-DF2's tests of this slab with Cl, CO and an adatom, a finer k-mesh than the energies' moved an energy of adsorption by up to 0.02 eV (1.3%), a wider cell (where the site was the same) by 0.03 eV (2.3%), and more held layers by 0.10 eV (7.1%), where the percentages are of those energies' mean size. By rev-vdW-DF2's static energies this ending would take up more Si even at the film's Si-poor limit, so a lone fragment here binds to a face that would probably be partly covered.", "method": "Plane-wave PAW DFT in our DFT code. rev-vdW-DF2 made the structures and vibrations, from starts that learned potentials proposed, and r²SCAN+rVV10, optB88-vdW and RPBE are single points on those structures. optB88-vdW is close kin to rev-vdW-DF2, so their agreement shows little, and RPBE has no dispersion, so it binds large fragments too weakly. A star marks what is adsorbed. Each fragment is alone in its cell on a clean face, where a film that grows is crowded and rough. Energies are electronic, with no zero-point energy unless they say so. The slab is Zr18Si36, with its lowest 30 atoms held, in a cell of 0.92 nm² by 27.5 Å, with a dipole correction. Its k-mesh is 2×2 shifted for structures and 3×3 for energies, which are extrapolated from a Gaussian smearing of 0.2 eV. Each energy had a search for lower electronic states. rev-vdW-DF2's also tested for a magnet, and the other methods have spin only where it found one. Wavenumbers are with the slab held still, so by the reduced mass the stretch of a bond to one of its atoms is too low, by up to about half where that atom is much the lighter. Reactants and products are each at their lowest found, and apart, from runs that aren't among those timed here. For a metal complex that any cycle doses, a whole silane, H2, O2, O3 and N2O, that is only among the forms in which it lands from the gas. Free molecules and solids were relaxed in rev-vdW-DF2 too, in cells and meshes of their own, and each method has one cutoff for them and the slab. Atoms count as bonded within 1.22 times the sum of their covalent radii plus 0.1 Å, and hollows of different stacking aren't told apart.", "search": "The learned potential PET-MAD began 18 scans and 40 guesses with the bonds half made, and refined the lowest, which it also tried at 24 other places. Another learned potential climbed from 32 copies of the lowest tops. DFT tried 2 of the lowest paths, and a lower one may exist. Moves between sites and conformers are taken to be faster than the step. One calculator jumped between all these structures, which is the likely cause of any warning on its trajectory's energy.", "known_errors": ["Against 15 barriers of small molecules on Ru, Rh, Ir and NiAl, derived from measurements (three are those of functionals that match molecular beams, one of them RPBE), the mean absolute error was 0.41 eV (46% of the mean size) in rev-vdW-DF2, 0.50 (55%) in r²SCAN+rVV10, 0.35 (39%) in optB88-vdW and 0.16 (18%) in RPBE. On average rev-vdW-DF2 put the 7 from the gas 0.56 eV (77%) too low, the 5 splittings on the surface 0.29 eV (31%) too low and the 3 recombinations 0.28 eV (22%) too high. In rev-vdW-DF2, 29 differences between them of over 0.2 eV (0.87 on average) were 58% off, and 86% had the right sign. So rev-vdW-DF2 missed our pass mark (0.2 eV and 25%, with differences under 50% off and 85% right in sign). RPBE met it. Trends between faces are barely tested. No measured case had a halogen, a precursor or a large ligand, or was on Mo or a silicide.", "In all 26 whole reactions that were checked against tabulated enthalpies (of metal halides, carbonyls and RuO₄), all four methods put the way from the gaseous precursor to the film too far uphill, by a mean 1.6 to 1.9 eV a molecule (47% to 57% of the mean size). Their spread doesn't show this error, and how it's shared among the steps is unknown.", "A random 162 steps were searched again on PET-MAD alone, about three times as hard and from another seed. In rev-vdW-DF2 its top was over 0.1 eV lower (about 14% of a typical barrier) in 24, and that much higher in 11. Only 10 of the lower ones were converged saddles that lead to the products, and those were at most 0.5 eV lower.", "As a test of the program alone, VASP made r²SCAN+rVV10 single points on the same structures for 1099 steps of smaller fragments without spin. Its barriers differed from our DFT code's by a mean 0.004 eV (0.6% of their mean size), and by at most 0.03."], "outcome": "The top is a saddle that was converged on DFT's forces, with a negative curvature along its mode. DFT relaxations from its two sides gave the structures before and after it. Those could stop at 0.05 eV/Å, so either may be a shelf and no true minimum.", "top_above_the_reactants_eV": {"rev-vdW-DF2": 1.22, "r²SCAN+rVV10": 1.3, "optB88-vdW": 1.25, "RPBE": 1.33, "range": "0.11 eV, 9% of their mean size (0.08 eV without RPBE)"}, "top_above_the_free_molecule_eV": {"rev-vdW-DF2": -0.33, "r²SCAN+rVV10": -0.24, "optB88-vdW": -0.34, "RPBE": 1.43, "range": "1.77 eV, 303% of their mean size (0.10 eV without RPBE)", "signs": "differ, but only by RPBE's"}, "reaction_energy_eV": {"rev-vdW-DF2": -0.19, "r²SCAN+rVV10": -0.38, "optB88-vdW": -0.22, "RPBE": -0.17, "range": "0.21 eV, 88% of their mean size (0.19 eV without RPBE)", "signs": "agree"}, "rates": {"about": "By transition-state theory, at kT/h over the highest in free energy of the top and the two sides, with no tunnelling, diffusion or count of equivalent paths. Where two fragments meet, a constant is per site, and is to be multiplied by both coverages. The adsorbate's atoms vibrate harmonically on a rigid slab, with imaginary modes and those under 50 cm⁻¹ raised to that, which understates the entropy of what is loosely bound.", "°C": [200, 300, 400], "forward": {"rev-vdW-DF2_zero_point_change_to_the_top_eV": -0.18, "rev-vdW-DF2_prefactor_over_the_top_at_300_°C_per_s": "2.5e+12", "log10_rate_constant_per_s": {"rev-vdW-DF2": [1.3, 3.3, 4.7], "r²SCAN+rVV10": [0.4, 2.5, 4.1], "optB88-vdW": [0.9, 3.0, 4.4], "RPBE": [0.1, 2.3, 3.8], "range": [1.2, 1.0, 0.9], "range_without_RPBE": [0.9, 0.8, 0.6]}}, "backward": {"rev-vdW-DF2_zero_point_change_to_the_top_eV": -0.05, "rev-vdW-DF2_prefactor_over_the_top_at_300_°C_per_s": "2.0e+12", "log10_rate_constant_per_s": {"rev-vdW-DF2": [-2.2, 0.4, 2.2], "r²SCAN+rVV10": [-5.2, -2.1, 0.1], "optB88-vdW": [-2.9, -0.2, 1.7], "RPBE": [-3.3, -0.5, 1.4], "range": [3.0, 2.5, 2.1], "range_without_RPBE": [3.0, 2.5, 2.1]}}, "from_the_gas": {"about": "Of an ideal gas that is trapped at every collision, and then either leaves or takes this step, on 15 sites a nm².", "collisions_per_site_and_s_at_10_Pa": [5000.0, 4500.0, 4200.0], "log10_chance_per_collision": {"rev-vdW-DF2": [-1.3, -2.0, -2.4], "r²SCAN+rVV10": [-2.2, -2.7, -3.1], "optB88-vdW": [-1.2, -1.9, -2.3], "RPBE": [-20.1, -17.5, -15.6], "range": [18.9, 15.6, 13.3], "range_without_RPBE": [1.0, 0.8, 0.8]}}}, "in_rev-vdW-DF2": {"apart": {"ZrCpCl3*": "Zr to 2 Si and 2 Zr; Cl to 1 Zr (×2)", "Zr(cyclo[CCHCHCHCH])Cl3*": "C to 1 Si and 1 Zr", "H*": "H to 1 Si and 1 Zr"}, "along_the_path": {"before": {"eV_against_the_top_on_the_structures_mesh": -0.44, "parting_C4–H5_Å": 1.1, "bonded": "Zr to 2 Si and 1 Zr; Cl to 1 Zr"}, "top": {"eV_against_the_top_on_the_structures_mesh": 0.0, "parting_C4–H5_Å": 1.58, "bonded": "Zr to 2 Si and 2 Zr; C to 1 Zr; H to 1 Si and 1 Zr; Cl to 1 Zr"}, "after": {"eV_against_the_top_on_the_structures_mesh": -0.04, "parting_C4–H5_Å": 1.95, "bonded": "Zr to 2 Si and 2 Zr; C to 1 Zr; H to 1 Si and 1 Zr; Cl to 1 Zr"}}, "at_the_top": {"bonds_to_the_slab_Å": {"Zr1–Si(s)": [2.96, 2.97], "Zr1–Zr(s)": [3.66, 3.73], "C4–Zr(s)": [2.39], "H5–Si(s)": [1.7], "H5–Zr(s)": [2.08], "Cl13–Zr(s)": [2.63]}, "own_bonds_Å": {"Zr1–C2": 2.48, "Zr1–C4": 2.4, "C2–C4": 1.44, "Zr1–C6": 2.48, "C4–C6": 1.44, "Zr1–C8": 2.58, "C6–C8": 1.41, "Zr1–C10": 2.58, "C2–C10": 1.41, "C8–C10": 1.42, "Zr1–Cl12": 2.43, "Zr1–Cl13": 2.68, "Zr1–Cl14": 2.43}, "bader_charge_e": -0.97, "bader_charges_e": {"Zr1": 1.99, "C2": -0.15, "C4": -0.51, "C6": -0.15, "C8": -0.11, "C10": -0.11, "Cl12": -0.61, "Cl13": -0.64, "Cl14": -0.61}, "work_function_eV": {"clean": 4.95, "with_it": 5.19}, "d_band_centre_of_the_bonded_atoms_when_clean_eV": 1.3, "largest_move_of_a_slab_atom_Å": 0.25, "wavenumbers_cm-1": "490i 29 48 56 65 66 126 143 147 154 164 183 206 229 273 277 318 337 469 582 665 753 802 802 834 837 863 907 1016 1041 1060 1120 1166 1168 1282 1345 1406 1411 3121 3121 3141 3154", "structure_Å": "Zr1 0.00 0.00 2.24; C2 1.18 -2.18 2.43; H3 0.64 -3.07 2.11; C4 1.90 -1.29 1.56; H5 2.95 -1.98 0.60; C6 2.46 -0.28 2.43; H7 3.08 0.55 2.12; C8 2.02 -0.52 3.75; H9 2.23 0.12 4.61; C10 1.23 -1.69 3.75; H11 0.72 -2.12 4.61; Cl12 0.39 2.18 3.25; Cl13 -2.08 1.40 1.28; Cl14 -1.87 -1.11 3.32; Zr(s) -1.26 0.86 -1.16; Zr(s) 1.68 -1.12 -0.81; Si(s) 1.24 1.57 0.04; Si(s) -0.98 -1.73 0.04; Si(s) 3.97 -2.66 -0.58"}}, "notes": ["In RPBE the reactant lies above the free molecule at this structure, so that method's rates here mean little."], "run_times": ["a search for a fragment's poses with the learned potential PET-MAD (68 atoms): 1,112 s on 16 vCPUs (Intel Xeon).", "a search for a step's saddles with the learned potential PET-MAD (68 atoms): 439 s on 16 vCPUs (AMD EPYC).", "rev-vdW-DF2 search for a saddle and its ends in our DFT code, with the learned potential PET-MAD choosing the steps (68 atoms): 899 s on 16 vCPUs (Intel Xeon).", "rev-vdW-DF2 relaxation of a slab in our DFT code (54 atoms): 18 s on 16 vCPUs (AMD EPYC).", "rev-vdW-DF2 single point on a slab in our DFT code, with a search for lower electronic states, 3 runs (54 to 68 atoms): 10 to 330 s each on 16 vCPUs (AMD EPYC, Intel Xeon).", "r²SCAN+rVV10 single point on a slab in our DFT code, with a search for lower electronic states, 2 runs (54 to 68 atoms): 80 to 227 s each on 16 vCPUs (AMD EPYC, Intel Xeon).", "optB88-vdW single point on a slab in our DFT code, with a search for lower electronic states, 2 runs (54 to 68 atoms): 31 to 75 s each on 16 vCPUs (AMD EPYC, Intel Xeon).", "RPBE single point on a slab in our DFT code, with a search for lower electronic states, 2 runs (54 to 68 atoms): 17 to 42 s each on 16 vCPUs (AMD EPYC, Intel Xeon).", "searches for saddles and their ends with a learned potential, and not DFT (68 atoms): 22 s on one shared H100.", "rev-vdW-DF2 force constants of an adsorbate by finite differences in our DFT code, 3 runs (68 atoms): 353 to 555 s each on 16 vCPUs (AMD EPYC, Intel Xeon)."]}